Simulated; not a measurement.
{"title": "B in place of Al, by its depth in AlN(10-10)", "sort": "surface segregation", "process": "epitaxy on AlN from the vapour, or its doping, pretreatment or contamination", "equation": "B (deep) + Al (shallow) → B (shallow) + Al (deep)", "surface": "AlN(10-10): the unreconstructed m-plane. It is clean.", "series": [{"series": "surface segregation, as the dopant changes (its sublattice: cation sites; crystal: AlN; face: (10-10); cover: none)", "what_changes": "the dopant", "here": "B"}, {"series": "surface segregation, as the crystal changes (dopant: B; its sublattice: cation sites; face: (10-10); cover: none)", "what_changes": "the crystal", "here": "AlN"}, {"series": "surface segregation, as the face changes (dopant: B; its sublattice: cation sites; crystal: AlN; cover: none)", "what_changes": "the face", "here": "(10-10)"}], "method": {"slab": "The slab has 10 atomic layers, and was built at the bulk's r²SCAN+rVV10 lattice constants. Its lowest two layers are held, as is the underside's ending of H. The top's reconstruction and cover were chosen, and weren't tested against others. The dopant was relaxed from the lattice's sites. No other form, such as an interstitial, was searched for. For this record DFT relaxed all but the 48 held atoms of the slab's 176 (Al₇₉BN₈₀H₁₆), in a periodic cell of 12.42 by 9.95 Å at 90° (1.23 nm²) that is 25 Å high.", "dft": "Plane-wave PAW DFT in our DFT code, with a cutoff of 510 eV (around which the plane waves fade out), a 2×2 mesh of k-points shifted from Γ by 0.5 and 0.5 of a step, Gaussian smearing of 0.02 eV and a dipole correction. Structures were converged on r²SCAN+rVV10's own forces, to 0.03 eV/Å unless a doubt says otherwise, by our optimiser, in which a learned potential only chooses the next point. Each energy is then a single point with a search for lower electronic states, magnetic ones included. The values in HSE06-D3(BJ), rev-vdW-DF2, RPBE and ωB97M-V are such single points on r²SCAN+rVV10's structures, and not those methods' own minima or saddles. RPBE has no dispersion term, so can put a state that dispersion binds, as it does a large adsorbed molecule, far too high. The values on a finer k-mesh are single points on the same structures. VASP 6.6.1 repeated r²SCAN+rVV10's single points, with its own PAW datasets and a cutoff of 600 eV.", "search": "Each slab was relaxed by DFT from the built lattice, with no search for rebuilt forms, so a lower form may exist."}, "known_errors": ["This sort of step missed our check against measurements. Against 6 measured segregation enthalpies on Si(001) and Ge(001), r²SCAN+rVV10 was off by 0.29 eV on average (53% of their mean size), and too low in 4. On the same structures the error was 0.30 eV (53%) in HSE06-D3(BJ), 0.26 eV (47%) in rev-vdW-DF2, 0.28 eV (51%) in RPBE. Of 9 differences over 0.3 eV between those cases, r²SCAN+rVV10 had the right sign in 8, and was off by 0.39 eV (72%) on average. The references are all one laboratory's, from growth that may not have reached equilibrium, and no compound was checked.", "On our structures, mostly of non-metals, VASP's single points repeated 133 of r²SCAN+rVV10's barriers to 0.008 eV on average (1% of their mean size), and 159 reaction energies to 0.012 eV (1%). A finer k-mesh moved such values by under 0.01 eV on average (under 1%), and by 0.17 eV at most.", "Segregation energies can depend more on the k-mesh than that average, where the dopant gives a carrier. A dopant can also give its carrier to the surface's own states, and its energy then needn't have levelled off by the deep reference's layer.", "Energies are electronic ones, extrapolated to no smearing, with no zero-point, thermal or entropy terms and no spin–orbit coupling. They hold for this slab and coverage, and the slab's size wasn't varied for this case."], "values": [{"quantity": "segregation energy to the top atomic layer", "definition": "The neutral slab's energy with the B atom there, less that with it in the sixth atomic layer, so it's negative where the shallower site is favoured. There is one B atom to 123 Å² of the face, so neither state is the dilute bulk's.", "eV": {"r²SCAN+rVV10": -2.25, "HSE06-D3(BJ)": -2.3, "rev-vdW-DF2": -2.11, "RPBE": -2.2, "ωB97M-V": -2.25, "r²SCAN+rVV10 on a finer k-mesh": -2.25, "r²SCAN+rVV10 in VASP": -2.28}, "agreement": "The slab's 4 methods with dispersion agree on the sign, and span 0.19 eV, or 8% of r²SCAN+rVV10's value. RPBE, without dispersion, has the same sign as r²SCAN+rVV10."}, {"quantity": "segregation energy to the second atomic layer", "definition": "As for the value before, at this site.", "eV": {"r²SCAN+rVV10": -0.51, "HSE06-D3(BJ)": -0.54, "rev-vdW-DF2": -0.53, "RPBE": -0.53, "ωB97M-V": -0.49, "r²SCAN+rVV10 on a finer k-mesh": -0.51, "r²SCAN+rVV10 in VASP": -0.52}, "agreement": "The slab's 4 methods with dispersion agree on the sign, and span 0.05 eV, or 10% of r²SCAN+rVV10's value. RPBE, without dispersion, has the same sign as r²SCAN+rVV10."}, {"quantity": "segregation energy to the third atomic layer", "definition": "As for the value before, at this site.", "eV": {"r²SCAN+rVV10": -0.11, "HSE06-D3(BJ)": -0.12, "rev-vdW-DF2": -0.11, "RPBE": -0.13, "ωB97M-V": -0.11, "r²SCAN+rVV10 on a finer k-mesh": -0.11, "r²SCAN+rVV10 in VASP": -0.11}, "agreement": "The slab's 4 methods with dispersion agree on the sign, and span 0.01 eV, or 9% of r²SCAN+rVV10's value. RPBE, without dispersion, has the same sign as r²SCAN+rVV10."}, {"quantity": "segregation energy to the fourth atomic layer", "definition": "As for the value before, at this site.", "eV": {"r²SCAN+rVV10": -0.11, "HSE06-D3(BJ)": -0.12, "rev-vdW-DF2": -0.11, "RPBE": -0.1, "ωB97M-V": -0.11, "r²SCAN+rVV10 on a finer k-mesh": -0.11, "r²SCAN+rVV10 in VASP": -0.11}, "agreement": "The slab's 4 methods with dispersion agree on the sign, and span 0.01 eV, or 9% of r²SCAN+rVV10's value. RPBE, without dispersion, has the same sign as r²SCAN+rVV10."}], "states": {"about": "All of these are r²SCAN+rVV10's, unless a key names another method. An atom's number is its place in the cell, and a bonded neighbour is any atom within about 1.3 times the sum of the covalent radii, which at a saddle can be a mere contact. A slab's gap and edges are those of the whole thin slab at its k-points, surface states and underside included, so they aren't the material's own. Those points omit Γ, so they can overstate even the slab's gap, and serve only to compare states. The dipole is the whole cell's, and is positive where its positive end is on top.", "each": [{"state": "B in the top atomic layer", "formula": "Al₇₉BN₈₀H₁₆", "forms_relaxed_by_dft": 1, "bonded_neighbours_Å": {"B2": "N6 1.41, N23 1.57, N22 1.57"}, "bader_charges_e": {"B2": 2.22}, "gap_eV": {"r²SCAN+rVV10": 3.48, "HSE06-D3(BJ)": 4.22}, "band_edges_from_the_vacuum_eV": {"r²SCAN+rVV10": {"highest_filled": -5.88, "lowest_empty": -2.4}, "HSE06-D3(BJ)": {"highest_filled": -6.38, "lowest_empty": -2.15}}, "dipole_e_Å": 0.93, "positions_Å": "B2 4.66 2.64 18.60; N6 4.66 4.03 18.85; N22 3.31 1.91 18.27; N23 6.00 1.91 18.27"}, {"state": "B in the second atomic layer", "formula": "Al₇₉BN₈₀H₁₆", "forms_relaxed_by_dft": 1, "bonded_neighbours_Å": {"B18": "N14 1.56, N13 1.56, N22 1.67, N46 1.78"}, "bader_charges_e": {"B18": 2.23}, "gap_eV": {"r²SCAN+rVV10": 3.19, "HSE06-D3(BJ)": 3.89}, "band_edges_from_the_vacuum_eV": {"r²SCAN+rVV10": {"highest_filled": -5.49, "lowest_empty": -2.3}, "HSE06-D3(BJ)": {"highest_filled": -5.92, "lowest_empty": -2.04}}, "dipole_e_Å": 1.05, "positions_Å": "N13 1.76 -0.52 18.85; N14 4.45 -0.52 18.85; B18 3.10 -0.03 18.22; N22 3.10 1.65 18.20; N46 3.10 -0.57 16.52"}, {"state": "B in the third atomic layer", "formula": "Al₇₉BN₈₀H₁₆", "forms_relaxed_by_dft": 1, "bonded_neighbours_Å": {"B34": "N38 1.62, N53 1.65, N54 1.65, N22 1.75"}, "bader_charges_e": {"B34": 2.18}, "gap_eV": {"r²SCAN+rVV10": 3.47, "HSE06-D3(BJ)": 4.21}, "band_edges_from_the_vacuum_eV": {"r²SCAN+rVV10": {"highest_filled": -5.86, "lowest_empty": -2.39}, "HSE06-D3(BJ)": {"highest_filled": -6.34, "lowest_empty": -2.13}}, "dipole_e_Å": 0.91, "positions_Å": "N22 3.10 1.89 17.98; B34 3.10 2.52 16.35; N38 3.10 4.14 16.42; N53 1.73 1.95 15.63; N54 4.48 1.95 15.63"}, {"state": "B in the fourth atomic layer", "formula": "Al₇₉BN₈₀H₁₆", "forms_relaxed_by_dft": 1, "bonded_neighbours_Å": {"B50": "N47 1.65, N46 1.65, N54 1.68, N78 1.69"}, "bader_charges_e": {"B50": 2.19}, "gap_eV": {"r²SCAN+rVV10": 3.46, "HSE06-D3(BJ)": 4.19}, "band_edges_from_the_vacuum_eV": {"r²SCAN+rVV10": {"highest_filled": -5.78, "lowest_empty": -2.32}, "HSE06-D3(BJ)": {"highest_filled": -6.25, "lowest_empty": -2.06}}, "dipole_e_Å": 1.01, "positions_Å": "N46 3.29 -0.53 16.32; N47 6.02 -0.53 16.32; B50 4.66 -0.01 15.55; N54 4.66 1.67 15.54; N78 4.66 -0.55 13.95"}, {"state": "B in the sixth atomic layer", "formula": "Al₇₉BN₈₀H₁₆", "forms_relaxed_by_dft": 1, "bonded_neighbours_Å": {"B82": "N86 1.66, N78 1.67, N77 1.68, N110 1.68"}, "bader_charges_e": {"B82": 2.18}, "gap_eV": {"r²SCAN+rVV10": 3.48, "HSE06-D3(BJ)": 4.22}, "band_edges_from_the_vacuum_eV": {"r²SCAN+rVV10": {"highest_filled": -5.83, "lowest_empty": -2.34}, "HSE06-D3(BJ)": {"highest_filled": -6.31, "lowest_empty": -2.09}}, "dipole_e_Å": 0.99, "positions_Å": "N77 1.73 -0.54 13.64; N78 4.47 -0.54 13.64; B82 3.10 0.01 12.85; N86 3.10 1.67 12.85; N110 3.10 -0.54 11.26"}]}, "run_times": ["r²SCAN+rVV10 relaxation in our DFT code, with the learned potential PET-MAD choosing the steps, 5 runs (176 atoms): 72 to 154 s each on 16 vCPUs (AMD EPYC, Intel Xeon).", "r²SCAN+rVV10 single point in our DFT code, with a search for lower electronic states, 10 runs (176 atoms): 124 to 981 s each on 16 vCPUs (AMD EPYC, Intel Xeon, Intel Xeon Platinum 8488C).", "rev-vdW-DF2 single point in our DFT code, with a search for lower electronic states, 5 runs (176 atoms): 73 to 163 s each on 16 vCPUs (AMD EPYC, Intel Xeon).", "RPBE single point in our DFT code, with a search for lower electronic states, 5 runs (176 atoms): 57 to 109 s each on 16 vCPUs (AMD EPYC, Intel Xeon).", "HSE06-D3(BJ) single point in our DFT code, with a search for lower electronic states, 5 runs (176 atoms): 564 to 1,720 s each on 16 vCPUs (AMD EPYC, Intel Xeon).", "ωB97M-V single point in our DFT code, with a search for lower electronic states, 5 runs (176 atoms): 2,426 to 5,710 s each on 16 vCPUs (AMD EPYC, Intel Xeon)."]}